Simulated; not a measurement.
{"reaction": "[Cu(CHO₂)(H₂O)₅]⁺ + e⁻ ⇌ [Cu(CHO₂)(H₂O)₃] + 2 H₂O", "what": "Reduction of Cu(II) with 1 × formate, at a net charge of +1, to Cu(I), with no proton", "ligand": {"name": "formate", "as_a_neutral_molecule": "CH₂O₂", "SMILES_without_its_movable_protons,_and_with_its_donors_numbered": "[O-:1]C=[O:2]"}, "about": "An equilibrium in water at 25 °C and infinite dilution, of the sort that decides what wet etches, cleans and polishes dissolve and keep in solution. A complex here has one central atom, and is given in its lowest form found, with whatever number of bound waters that has. Ions and ligands are crossed to fill series, so many of these species would really precipitate, polymerise or react further, or form too slowly to be seen, and none of that is considered.", "series": ["Reduction of M(II) with 1 × formate, at a net charge of +1, to M(I), with no proton", "Reduction of Cu(II) with 1 × L, at a net charge of +1, to Cu(I), with no proton", "Reduction of Cu(II) with n × formate, at a net charge of +2 − n, to Cu(I), with no proton", "Reduction of Cu(II) with 1 × formate, at a net charge of q, to Cu(I), with no proton"], "method": {"solvent": "There are two models of the water, both inside a continuum. The fuller one gives each solute 12 explicit outer waters, beyond any that are bound to its centre. The other has no outer waters. The continuum has no hydrogen bonds, and hydrates small or highly charged ions too weakly, so without outer waters a reaction that neutralises charge is often too favourable by many powers of ten.", "structures": "The learned potential OrbMol-v2, with a cheap continuum and corrections from DFT, searched the number of bound waters, the donors, the protons' places, the shape and the conformation. The lowest forms were then relaxed in B3LYP-D4 by PySCF, in C-PCM water with SMD's radii, with def2-SVP on H to F, def2-TZVP on heavier atoms (less the main groups' f functions), and diffuse functions on N, chalcogens and halogens. They were ranked by their free energy in ωB97M-V, the main method, less 8 kJ/mol for each bound water, which is our estimate of its gain from outer waters. The lowest was given outer waters, as were any close second and any likely form with one or two more bound waters, which may last only among outer ones. The lowest of those was then taken, by that method and the potential's vibrations, or by DFT's own where those were in doubt. It's used in every method. The model with no outer waters uses the form from which that cluster was begun, which needn't be its own lowest. Except under its clusters, a species is described below as it is with no outer waters.", "outer_waters": "The learned potential searched about 250 arrangements of the outer waters on that form, and B3LYP-D4 relaxed the whole of the likeliest cluster in which the solute keeps its protons and ligands. Its vibrations are from one-sided differences of DFT's forces, less the potential's estimate of their anharmonic error. A solute X has the chemical potential of X(H₂O)₁₂, less that of (H₂O)₁₂ at a twelfth of the liquid's concentration. One minimum so stands for the liquid's many arrangements. Bound waters may come off as it relaxes, which leaves more than 12 outer ones, and those further ones are subtracted at water's own chemical potential. The solute's conformation isn't searched again among the waters, so it may keep an inner hydrogen bond that they would really open. A free ligand, or an ion with only water's ligands, usually has the mean of two or three independent searches. Any CCSD(T) value with outer waters is ωB97M-V's, plus what CCSD(T) changes in the reaction without them, in which each proton is for this counted as H₃O⁺ less H₂O. There is none if a species has another form among the waters.", "free_energies": "All methods share the terms for nuclear motion: a rigid rotor with B3LYP-D4's unscaled harmonic vibrations, from differences of its forces, with Grimme's free-rotor entropy for modes under about 100 cm⁻¹. Small imaginary wavenumbers, which waters' nearly free turns often give, count as real. The terms include the spin's multiplicity and the symmetry number, which for a complex and its clusters is that of its donors on the nearest ideal polyhedron, halved if it's chiral and its ligand isn't. A linear complex has the whole molecule's, if that is larger. Other forms, conformers and orbital degeneracy aren't counted. Solutes are at 1 mol/L, and water is the pure liquid.", "energies": "Final energies are single points by PySCF, in the def2-TZVPD basis with density fitting, in SMD's continuum of water at 25 °C, with SMD18's radii for Br and I and at least 2 Å for each metal. Elements past Kr have def2's scalar-relativistic core potentials, and there is no other relativity, no spin–orbit coupling and no counterpoise correction. The second continuum is C-PCM, with 1.2 times the van der Waals radii (1.32 Å for H, and at least 2.4 Å for metals) and no surface tensions. The values in a vacuum are on the same structures. There most ions with two or more negative charges don't bind their last electrons, which only the basis holds in. Open shells are unrestricted. Several fillings of the centre's open shell were tried where its levels lie close.", "water": "With outer waters, a water molecule's chemical potential is the step from (H₂O)₁₂ to (H₂O)₁₃, by the means of about 16 searches of each. Without them, it's that of one molecule in the continuum, at 55.34 mol/L.", "protons": "With outer waters, the proton's chemical potential is calculated, as the step from (H₂O)₁₂ to H⁺(H₂O)₁₂. Without them it isn't calculated: its hydration free energy is −1112.5 kJ/mol, which Tissandier and colleagues derived from measurements (as given by Kelly, Cramer and Truhlar, J. Phys. Chem. B 111, 408).", "electrons": "The electron is at the standard hydrogen electrode, with H₂ gas at 1 bar calculated in the same method.", "properties": "Charges, spins and Wiberg's bond orders are of ωB97M-V's orbitals in SMD, in intrinsic atomic orbitals that are built on the free atoms' Hartree–Fock orbitals. The frontier levels are that calculation's too, where the lowest empty one is often a diffuse state, and the dipole is about the centre of mass.", "tests": "Of 464 species that were searched again with twice the starts, 13 came out over 14 kJ/mol lower with outer waters, which is 2.5 powers of ten in a constant, and 13 as much higher. The largest fall was 25 kJ/mol. Of 925 searches of outer waters on ions that had several, 1 ended over 25 kJ/mol above their middle one, or the lower of two. Such a stray is left out, but wouldn't be noticed in a complex with a ligand, which nearly always has only one. In 189 reactions with no outer waters, ωB97M-V/def2-QZVPPD was 2.9 kJ/mol from the main method on average (4.2% of their free energies' mean size). In 189 reactions with no outer waters, ωB97M-V by Psi4 was 0.9 kJ/mol from the main method on average (1.3% of their free energies' mean size).", "runs": "The runs below include those on rival forms, whose warnings needn't apply to the forms that are used."}, "results": [{"model": "with 12 outer waters", "equation": "[Cu(CHO₂)(H₂O)₅]⁺ + e⁻ ⇌ [Cu(CHO₂)(H₂O)₃] + 2 H₂O", "known_error": "Against 76 potentials that were measured, or follow from measured constants, ωB97M-V's values with 12 outer waters were 0.20 V off on average (34% of their mean size), with a mean error of +0.12. The other methods' average misses were: PBE0-D3(BJ) 0.19, r²SCAN-D4 0.31, CCSD(T) 0.08 (on 12). Between like-charged cases that differ only in the ion or the ligand, the 104 changes were off by 35% of their measured mean size, and 96% of the 83 of 0.2 V or more had the right sign. Within one oxidation state, the 46 changes were off by 14% of their measured mean size, and 100% of the 35 of 0.2 V or more had the right sign. The check of ωB97M-V, whose marks were 0.3 V, 50% and 85%, was passed. For the 4 with this case's charges, the mean error was +0.19. For the 12 with this ion, the mean error was −0.09, with a standard deviation of 0.09. Too few have this ligand to give an error for those.", "scatter": "Independent searches of one solute's outer waters scatter by about 6 kJ/mol, which here is a standard deviation of about 0.08 in the value.", "standard potential against the hydrogen electrode, in V": {"ωB97M-V": 0.17, "PBE0-D3(BJ)": 0.25, "r²SCAN-D4": -0.01}, "agreement": "The 3 methods differ in sign, and span 0.26, or 153% of ωB97M-V's value. They share the structures and the model of the water, whose errors aren't in that spread."}, {"model": "with no outer waters", "equation": "[Cu(CHO₂)(H₂O)₅]⁺ + e⁻ ⇌ [Cu(CHO₂)(H₂O)₂] + 3 H₂O", "known_error": "Against 76 potentials that were measured, or follow from measured constants, ωB97M-V's values with no outer waters were 0.47 V off on average (83% of their mean size), with a mean error of +0.43. The other methods' average misses were: PBE0-D3(BJ) 0.36, r²SCAN-D4 0.27, LC-ωPBE-D3(BJ) 0.44, CCSD(T) 0.29 (on 12). Between like-charged cases that differ only in the ion or the ligand, the 104 changes were off by 29% of their measured mean size, and 99% of the 83 of 0.2 V or more had the right sign. Within one oxidation state, the 46 changes were off by 18% of their measured mean size, and 100% of the 35 of 0.2 V or more had the right sign. The check of ωB97M-V, whose marks were 0.3 V, 50% and 85%, was missed. For the 4 with this case's charges, the mean error was +0.48. For the 12 with this ion, the mean error was +0.38, with a standard deviation of 0.18. Too few have this ligand to give an error for those.", "standard potential against the hydrogen electrode, in V": {"ωB97M-V": 0.58, "PBE0-D3(BJ)": 0.4, "r²SCAN-D4": 0.16, "LC-ωPBE-D3(BJ)": 0.67}, "agreement": "The 4 methods agree in sign, and span 0.51, or 88% of ωB97M-V's value. They share the structures and the model of the water, whose errors aren't in that spread.", "in_another_continuum": {"ωB97M-V in C-PCM": 0.62}}], "free_energy's_parts_kJ_per_mol, with H₂ as the reductant": {"ωB97M-V energy in a vacuum": 981.6, "ωB97M-V SMD solvation": 179.8, "the protons' cited hydration": -1112.5, "B3LYP-D4 nuclear motion, with spin and symmetry": -105.0, "total with no outer waters": -56.1, "ωB97M-V change to the model with outer waters": 39.3, "total with 12 outer waters": -16.8}, "species": [{"species": "[Cu(CHO₂)(H₂O)₅]⁺", "spin": "doublet", "spins_tried": ["doublet"], "ωB97M-V_⟨S²⟩": 0.752, "coordination_number": 6, "shape": "octahedral", "opposite_each_other": ["H₂O and H₂O", "H₂O and H₂O", "H₂O and carboxyl O of CHO₂"], "bonds_to_the_centre": [{"donor": "carboxyl O of CHO₂", "B3LYP-D4_lengths_Å": [1.97], "ωB97M-V_bond_orders": [0.25]}, {"donor": "H₂O", "B3LYP-D4_lengths_Å": [2.022, 2.042, 2.051, 2.355, 2.365], "ωB97M-V_bond_orders": [0.19, 0.16, 0.16, 0.07, 0.07]}], "ωB97M-V_charges_e": {"Cu": 1.44, "CHO₂": -0.71, "H₂O, on average": 0.06}, "ωB97M-V_spin_on_the_centre": 0.79, "most_positive_proton": {"on": "O", "ωB97M-V_charge_e": 0.439, "B3LYP-D4_bond_length_Å": 0.972}, "ωB97M-V_levels_eV": {"highest filled": -10.559, "lowest empty": -0.78}, "ωB97M-V_dipole_D": 13.57, "ωB97M-V_SMD_solvation_energy_kJ_per_mol": -359.4, "B3LYP-D4_zero_point_energy_kJ_per_mol": 380.2, "symmetry_number": 4, "searched": {"relaxations by the learned potential": 176, "constitutions ranked by DFT": 16, "forms that DFT began to relax": 9}, "other_forms": [{"form": "[Cu(CHO₂)(H₂O)₄]⁺", "spin": "doublet", "shape": "square pyramidal", "donors": {"carboxyl O of CHO₂": 1, "H₂O": 4}, "free_energy_above_it_with_no_outer_waters_kJ_per_mol": {"ωB97M-V": -0.4, "PBE0-D3(BJ)": -3.3, "r²SCAN-D4": -0.7, "LC-ωPBE-D3(BJ)": -6.0}}, {"form": "[Cu(CHO₂)(H₂O)₃]⁺", "spin": "doublet", "shape": "square planar", "donors": {"carboxyl O of CHO₂": 1, "H₂O": 3}, "free_energy_above_it_with_no_outer_waters_kJ_per_mol": {"ωB97M-V": 13.2, "PBE0-D3(BJ)": 7.7, "r²SCAN-D4": 13.4, "LC-ωPBE-D3(BJ)": 3.1}}], "B3LYP-D4_harmonic_wavenumbers_cm⁻¹": "74i 29 38 69 78 82 89 102 106 115 138 139 158 164 191 192 230 248 272 287 313 356 374 383 388 390 445 481 513 608 635 670 760 1010 1059 1363 1393 1565 1567 1573 1576 1581 1613 3012 3044 3733 3738 3765 3765 3782 3807 3815 3842 3843", "B3LYP-D4_atoms_Å": "Cu 0.000 0.000 0.000; O -1.212 1.544 0.169; C -1.612 2.329 -0.753; O -1.321 2.260 -1.964; H -2.286 3.142 -0.409; O 0.189 0.147 -2.008; O 1.910 1.355 0.326; O -0.152 -0.184 2.037; O -1.795 -1.495 -0.294; O 1.240 -1.623 0.043; H 1.106 0.319 -2.275; H -0.332 0.986 -2.202; H 2.531 1.353 -0.420; H 2.448 1.102 1.092; H -0.158 -1.106 2.345; H -0.967 0.215 2.387; H -1.794 -1.884 -1.183; H -1.768 -2.258 0.305; H 1.059 -2.248 -0.680; H 2.172 -1.368 -0.062", "its_clusters_with_outer_waters": [{"hydrogen_bonds_given_to_the_outer_waters": 9, "hydrogen_bonds_taken_from_them": 6, "ωB97M-V_charge_on_them_e": 0.32, "B3LYP-D4_bonds_to_the_centre_Å": {"carboxyl O of CHO₂": [2.008], "H₂O": [2.032, 2.033, 2.036, 2.372, 2.465]}, "ωB97M-V_chemical_potential_less_that_with_no_outer_waters_kJ_per_mol": -9.3}], "the_first_cluster's_B3LYP-D4_atoms_Å": "Cu 0.000 0.000 0.000; O -1.268 1.555 -0.087; C -1.613 2.253 -1.095; O -1.200 2.112 -2.266; H -2.350 3.055 -0.880; O 0.787 0.415 -1.831; O 1.619 1.293 1.155; O -0.875 -0.428 1.784; O -1.665 -1.410 -1.146; O 1.230 -1.609 0.160; H 1.627 0.934 -1.709; H 0.123 1.056 -2.205; H 1.236 1.920 1.816; H 2.307 0.768 1.637; H -0.434 -1.184 2.236; H -1.816 -0.708 1.627; H -1.898 -1.025 -2.025; H -1.171 -2.233 -1.343; H 0.930 -2.323 -0.465; H 2.169 -1.379 -0.110; O -3.332 -1.145 0.955; H -3.683 -1.987 1.279; H -2.865 -1.359 0.108; O 1.453 -1.776 -3.485; H 1.243 -0.977 -2.954; H 2.411 -1.931 -3.345; O 0.264 -3.336 -1.653; H 0.710 -2.911 -2.436; H 0.446 -4.286 -1.699; O -2.138 2.560 2.313; H -2.517 1.847 2.848; H -1.898 2.133 1.457; O 3.030 -2.035 4.093; H 2.154 -2.254 3.693; H 2.825 -1.628 4.948; O 0.493 3.037 2.948; H 0.676 2.780 3.864; H -0.477 2.881 2.825; O 3.016 1.681 -1.079; H 2.577 1.803 -0.198; H 3.356 2.544 -1.359; O 3.708 -0.128 2.199; H 3.887 -0.616 1.373; H 3.505 -0.813 2.878; O 3.716 -0.956 -0.535; H 3.643 -0.023 -0.834; H 3.955 -1.471 -1.339; O 0.719 -2.488 2.685; H 0.339 -3.380 2.691; H 1.043 -2.340 1.763; O 4.157 -2.346 -2.900; H 4.856 -2.001 -3.478; H 4.339 -3.297 -2.827; O -2.183 -0.205 -3.558; H -1.925 0.689 -3.256; H -3.119 -0.129 -3.801"}, {"species": "[Cu(CHO₂)(H₂O)₂]", "spin": "singlet", "coordination_number": 3, "shape": "distorted T-shaped", "opposite_each_other": ["H₂O and carboxyl O of CHO₂"], "bonds_to_the_centre": [{"donor": "carboxyl O of CHO₂", "B3LYP-D4_lengths_Å": [1.921], "ωB97M-V_bond_orders": [0.23]}, {"donor": "H₂O", "B3LYP-D4_lengths_Å": [1.967, 2.372], "ωB97M-V_bond_orders": [0.17, 0.06]}], "ωB97M-V_charges_e": {"Cu": 0.72, "CHO₂": -0.76, "H₂O, on average": 0.02}, "most_positive_proton": {"on": "O", "ωB97M-V_charge_e": 0.442, "B3LYP-D4_bond_length_Å": 0.971}, "ωB97M-V_levels_eV": {"highest filled": -8.666, "lowest empty": 0.619}, "ωB97M-V_dipole_D": 9.39, "ωB97M-V_SMD_solvation_energy_kJ_per_mol": -87.2, "B3LYP-D4_zero_point_energy_kJ_per_mol": 188.2, "symmetry_number": 1, "searched": {"relaxations by the learned potential": 176, "constitutions ranked by DFT": 13, "forms that DFT began to relax": 9}, "other_forms": [{"form": "[Cu(CHO₂)(H₂O)]", "spin": "singlet", "shape": "linear", "donors": {"carboxyl O of CHO₂": 1, "H₂O": 1}, "free_energy_above_it_with_no_outer_waters_kJ_per_mol": {"ωB97M-V": -8.0, "PBE0-D3(BJ)": -7.3, "r²SCAN-D4": -3.3, "LC-ωPBE-D3(BJ)": -10.8}}], "B3LYP-D4_harmonic_wavenumbers_cm⁻¹": "40 78 105 110 127 146 219 234 317 337 409 433 441 618 736 844 1055 1362 1396 1582 1588 1602 3003 3313 3747 3807 3817", "B3LYP-D4_atoms_Å": "Cu 0.000 0.000 0.000; O 1.165 1.512 -0.217; C 0.780 2.720 -0.350; O -0.398 3.132 -0.354; H 1.601 3.460 -0.473; O -0.682 -1.821 0.297; O -2.117 1.070 0.001; H -0.141 -2.554 -0.039; H -1.580 -1.979 -0.039; H -2.581 0.879 -0.828; H -1.616 1.910 -0.168", "forms_compared_with_outer_waters": {"about": "Each is from its own search, and as DFT left it. Their free energies are by ωB97M-V and the learned potential's vibrations, and are unsure by about 10 kJ/mol. ", "forms": [{"form": "[Cu(CHO₂)(H₂O)₃]", "spin": "singlet", "shape": "tetrahedral", "donors": {"carboxyl O of CHO₂": 1, "H₂O": 3}, "free_energy_kJ_per_mol": 0}, {"form": "[Cu(CHO₂)(H₂O)]", "spin": "singlet", "shape": "linear", "donors": {"carboxyl O of CHO₂": 1, "H₂O": 1}, "free_energy_kJ_per_mol": 1}, {"form": "[Cu(CHO₂)(H₂O)₂]", "spin": "singlet", "shape": "T-shaped", "donors": {"carboxyl O of CHO₂": 1, "H₂O": 2}, "free_energy_kJ_per_mol": 10}]}, "its_clusters_with_outer_waters": [{"its_form_in_this_cluster": {"form": "[Cu(CHO₂)(H₂O)₃]", "spin": "singlet", "shape": "tetrahedral", "donors": {"carboxyl O of CHO₂": 1, "H₂O": 3}}, "hydrogen_bonds_given_to_the_outer_waters": 5, "hydrogen_bonds_taken_from_them": 6, "ωB97M-V_charge_on_them_e": 0.0, "B3LYP-D4_bonds_to_the_centre_Å": {"carboxyl O of CHO₂": [2.018], "H₂O": [2.094, 2.182, 2.415]}, "ωB97M-V_chemical_potential_less_that_with_no_outer_waters_kJ_per_mol": -4.1}], "the_first_cluster's_B3LYP-D4_atoms_Å": "Cu 0.000 0.000 0.000; O 1.983 0.171 -0.337; C 2.543 0.972 -1.150; O 1.964 1.856 -1.820; H 3.643 0.861 -1.259; O -1.172 0.070 1.734; O -1.250 -1.360 -1.160; O -0.627 2.112 -0.990; H -2.112 0.249 1.473; H -0.848 0.783 2.333; H -1.857 -0.722 -1.607; H -1.835 -1.874 -0.551; H 0.280 2.121 -1.380; H -0.590 2.710 -0.204; O 1.749 -2.457 2.588; H 1.974 -2.591 1.636; H 0.770 -2.528 2.633; O -3.691 0.096 0.716; H -3.496 0.376 -0.209; H -3.628 -0.880 0.684; O -2.816 0.758 -1.842; H -3.273 1.090 -2.648; H -2.074 1.378 -1.645; O -2.895 -2.638 0.620; H -2.315 -2.764 1.408; H -3.295 -3.500 0.432; O -4.114 1.686 -4.109; H -5.076 1.744 -3.995; H -3.996 1.099 -4.873; O 2.527 -2.544 -0.071; H 2.487 -1.568 -0.172; H 1.867 -2.867 -0.727; O -0.422 3.695 1.244; H -1.271 4.068 1.528; H -0.156 3.084 1.972; O 0.628 -3.175 -2.014; H 0.211 -4.049 -1.973; H -0.092 -2.537 -1.795; O 2.382 0.242 2.501; H 2.143 -0.709 2.638; H 2.387 0.327 1.527; O 0.297 1.836 3.152; H 1.104 1.273 2.990; H 0.262 2.000 4.106; O -1.071 -2.451 2.671; H -1.109 -1.484 2.447; H -1.417 -2.523 3.574; O 3.536 3.359 -3.506; H 2.937 3.707 -4.183; H 2.956 2.822 -2.912"}], "run_times": ["a search by a learned potential (OrbMol-v2, with a cheap continuum), with single points and forces by B3LYP-D4 in C-PCM water in PySCF, 2 runs (14 to 20 atoms): 213 to 327 s each on 8 vCPUs (AMD EPYC, Intel Xeon).", "relaxation of the likeliest forms by B3LYP-D4 in C-PCM water, in PySCF, 2 runs (14 to 20 atoms): 341 to 1,034 s each on 8 vCPUs (AMD EPYC).", "a search by a learned potential (OrbMol-v2, with a cheap continuum), with single points by B3LYP-D4 in C-PCM water in PySCF (3 atoms): 18 s on 8 vCPUs (AMD EPYC).", "relaxation of the likeliest forms by B3LYP-D4 in C-PCM water, in PySCF (3 atoms): 17 s on 4 vCPUs (AMD EPYC).", "vibrations by B3LYP-D4 in C-PCM water, in PySCF, 4 runs (2 to 11 atoms): 5 to 221 s each on 4 vCPUs (AMD EPYC, Intel Xeon).", "def2-TZVPD single points in PySCF, in four functionals in SMD water, and in ωB97M-V also in C-PCM and a vacuum, 9 runs (2 to 20 atoms): 5 to 835 s each on 4 vCPUs (AMD EPYC, Intel Xeon).", "vibrations by B3LYP-D4 in C-PCM water, in PySCF, 3 runs (14 to 20 atoms): 190 to 508 s each on 16 vCPUs (AMD EPYC).", "a search of outer waters by a learned potential (OrbMol-v2, with a cheap continuum), 4 runs (44 to 56 atoms): 818 to 938 s each on 32 vCPUs (AMD EPYC, Intel Xeon).", "relaxation with outer waters by B3LYP-D4 in C-PCM water, in PySCF, 4 runs (44 to 56 atoms): 529 to 1,820 s each on 16 vCPUs (AMD EPYC, Intel Xeon).", "vibrations with outer waters by B3LYP-D4 in C-PCM water, in PySCF, 6 runs (50 to 56 atoms): 1,469 to 2,007 s each on 32 vCPUs (AMD EPYC).", "def2-TZVPD single points in PySCF, in three functionals in SMD water (56 atoms): 1,352 s on 32 vCPUs (AMD EPYC).", "a search for forms with more bound waters by a learned potential (OrbMol-v2, with a cheap continuum), with single points by B3LYP-D4 in C-PCM water in PySCF (14 atoms): 46 s on 8 vCPUs (Intel Xeon).", "def2-TZVPD single points in PySCF, in three functionals in SMD water, 3 runs (44 to 50 atoms): 646 to 1,112 s each on 16 vCPUs (AMD EPYC).", "relaxation by B3LYP-D4 in C-PCM water, in PySCF (2 atoms): 17 s on 4 vCPUs (AMD EPYC)."]}